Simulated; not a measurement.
{"formula": "ZnB4O7", "space_group": "Cmcm", "property": "dielectric response", "method": {"name": "r²SCAN perturbation theory, at 0 K", "program": "dft", "known_error": "In our tests against measurements, in r²SCAN, electronic permittivities of main-group and closed-shell compounds were typically 4% too high (65 crystals), and static ones under 20 were 4% off (85, mostly measured at room temperature)."}, "notes": ["The indices and the reflectance, at normal incidence, hold well below the gap and above the vibrations, and the polarisability is by Clausius and Mossotti's relation. A single permittivity is a mean over directions, and the single index and the reflectance follow from the mean electronic permittivity. The principal indices are listed lowest first, and the birefringence is their spread.", "Tensors have x along a and y in the plane of a and b, and a Born tensor is that of the atom at its site's listed position, with a row for each direction of the field. An element's sites are numbered in the structure's order.", "The listed frequencies are harmonic, at Γ and transverse, with each degenerate set given once. Stability away from Γ wasn't calculated.", "The remaining notes are on the crystal's structure and ground state.", "A real form can lie above another if it is made at high pressure or temperature. DFT can also misrank two forms, as r²SCAN puts rutile above anatase, and hcp Co above bcc.", "The gap in r²SCAN is typically 20 to 30% too narrow, by our tests."], "values": {"static_permittivity": 7.93, "electronic_permittivity": 3.13, "ionic_permittivity": 4.8, "refractive_index": 1.77, "principal_refractive_indices": [1.759, 1.764, 1.787], "birefringence": 0.028, "reflectance_below_the_gap": 0.077, "electronic_polarisability_Å3_per_formula_unit": 8.98, "static_permittivity_tensor": [[7.77, 0, 0], [0, 7.34, 0], [0, 0, 8.69]], "electronic_permittivity_tensor": [[3.09, 0, 0], [0, 3.11, 0], [0, 0, 3.19]], "born_charges_e": [{"site": "Zn", "mean": 2.35, "tensor": [[2.45, 0, 0], [0, 2.08, 0], [0, 0, 2.52]]}, {"site": "B1", "mean": 2.55, "tensor": [[2.21, 0, 0], [0, 2.78, -0.12], [0, 0.08, 2.66]]}, {"site": "B2", "mean": 2.55, "tensor": [[2.63, 0.05, 0], [-0.04, 2.55, 0], [0, 0, 2.46]]}, {"site": "O1", "mean": -1.79, "tensor": [[-2.37, 0, 0], [0, -1.81, 0], [0, 0, -1.21]]}, {"site": "O2", "mean": -1.81, "tensor": [[-1.86, -0.56, 0], [-0.51, -1.48, 0], [0, 0, -2.1]]}, {"site": "O3", "mean": -1.78, "tensor": [[-1.51, -0.46, -0.06], [-0.52, -1.99, 0.36], [0.02, 0.46, -1.84]]}], "infrared_active_frequencies_cm-1": [196, 212, 220, 287, 361, 403, 451, 521, 548, 568, 619, 648, 673, 712, 719, 723, 745, 791, 817, 876, 1026, 1063, 1067, 1067, 1098, 1145, 1189], "permittivity_that_each_adds": [0.45, 0.74, 0.6, 0.02, 0.0, 0.0, 0.04, 0.01, 0.01, 0.12, 0.23, 0.02, 0.24, 0.38, 0.4, 0.02, 0.03, 0.15, 0.15, 0.47, 0.12, 0.07, 0.0, 0.22, 0.04, 0.23, 0.04], "other_optical_frequencies_cm-1": [148, 163, 168, 207, 242, 316, 336, 346, 373, 392, 446, 456, 461, 466, 475, 500, 547, 553, 553, 581, 635, 643, 657, 686, 717, 721, 740, 768, 800, 896, 920, 937, 963, 983, 1017, 1034, 1079, 1120, 1131, 1162, 1165, 1188], "highest_polar_longitudinal_frequency_cm-1": 1355}, "structure": {"cell": {"a": 10.813, "b": 6.482, "c": 5.163}, "sites": [["Zn", "4c", 0, 0.2335, 0.25], ["B", "8e", 0.2977, 0, 0], ["B", "8g", 0.1174, 0.8079, 0.25], ["O", "4c", 0, 0.9218, 0.25], ["O", "8g", 0.2202, 0.976, 0.25], ["O", "16h", 0.1279, 0.317, 0.5219]], "relaxed_in": "r²SCAN", "starting_structure": "a calculated one from the Materials Project"}, "ground_state": {"method": "r²SCAN", "program": "dft", "energy_above_hull_meV_per_atom": 22, "magnetic_order": "none"}, "notes_on_the_results": {"notes": ["Of the 4.80 that the ions add to the mean permittivity, 0.74 comes from the vibration at 212 cm⁻¹ (kinetic energy 61% Zn and 33% O), 0.60 from that at 220 cm⁻¹ (68% Zn and 25% O) and 0.47 from that at 876 cm⁻¹ (57% O and 43% B). The lowest vibration that adds 0.1 or more is at 196 cm⁻¹ (68% Zn and 24% O), and adds 0.45. The polar vibrations' mean frequency, weighted by what each adds and taken over inverse squares, is 323 cm⁻¹.", "The lowest optical vibration's kinetic energy is 75% Zn and 21% O, and the highest one's 51% O and 49% B.", "The structure's symmetry forbids piezoelectricity.", "The remaining notes are on the crystal's structure and ground state.", "The crystal lies 22 meV per atom above another structure of this formula, one from the Materials Project in space group Pbca."]}, "run_times": {"this_property": ["r²SCAN DFPT Γ-point phonons, permittivity and Born charges with their ground state (24 atoms, 75 k-points, 75-point k-mesh for the density and further k-points of its own for the field's response): 24 s on 16 vCPUs (AMD EPYC)."]}}